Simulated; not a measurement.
{"formula": "MnS", "space_group": "F-43m", "property": "the electronic and static permittivities, Born charges and optical vibrations at Γ", "method": {"name": "the dielectric response, starting from the crystal as relaxed in r²SCAN", "program": "our DFT code", "run_in": "PBEsol+U", "as_run": ["Perturbation theory here doesn't take r²SCAN with spin, so the crystal was relaxed again in PBEsol+U, with a U of 3.9 eV on Mn. Its cell is then 3.5% larger, and its gap on the k-mesh is 2.82 eV."], "by_quantity": ["birefringence: PBEsol+U, of the electrons alone, at long wavelengths, on the crystal relaxed again in that, with a U of 3.9 eV on Mn; in size", "electronic permittivity, static permittivity: PBEsol+U, on the crystal relaxed again in that, with a U of 3.9 eV on Mn", "refractive index: PBEsol+U, of the electrons alone, at long wavelengths, on the crystal relaxed again in that, with a U of 3.9 eV on Mn"], "in_general": "Perturbation theory gives the electronic permittivity and Born charges, without dispersion corrections. Where it can't take the ground state's functional, the crystal is relaxed in another. Harmonic vibrations give the ions' part. Against measurements, r²SCAN's electronic permittivity was typically 5% off (HSE06's 2%), at worst 31% high or 66% low, and the top frequency 3%. Across 120 crystals, r²SCAN's static permittivity was typically 4% off below 20, and 21% above. Our DFT code gives the electrons' response and force constants. A repeat uses VASP. Our own scripts take slopes where VASP gives only forces or Berry phases, impose symmetry and sum rules, find the modes, and apply Gonze and Lee's formulas.", "caveats": ["In our tests on other crystals, without a U, PBEsol's electronic permittivity was typically 10% above measurement, and more at narrow gaps."]}, "notes": ["Our DFT code calculated the response to a field and the vibrations at Γ by perturbation theory in PBEsol+U, for the relaxed crystal, in its magnetic order and averaged over that order's domains."], "values": {"electronic_permittivity": 5.39, "static_permittivity": 7.9, "refractive_index": 2.321, "birefringence": 0, "lowest_optical_vibration_at_Γ_in_cm⁻¹": 284, "highest_vibration_at_Γ_without_the_longitudinal_shift_in_cm⁻¹": 284, "highest_vibration_at_Γ_with_the_longitudinal_shift_in_cm⁻¹": 343}, "structure": {"cell": {"a": 5.541}, "sites": [["Mn", "4a", 0, 0, 0], ["S", "4c", 0.25, 0.25, 0.25]], "relaxed_in": "r²SCAN", "starting_structure": "a measured one from the Crystallography Open Database"}, "notes_on_the_results": {"notes": ["Perturbation theory here doesn't take r²SCAN with spin, so the crystal was relaxed again in PBEsol+U, with a U of 3.9 eV on Mn. Its cell is then 3.5% larger, and its gap on the k-mesh is 2.82 eV. In our tests on other crystals, without a U, PBEsol's electronic permittivity was typically 10% above measurement, and more at narrow gaps.", "Electronic permittivity ε∞, with the ions held: 5.39. Well below the gap and above the vibrations, the mean gives a refractive index of 2.321.", "Born charges in e, as means over directions: Mn +1.90, S −1.90.", "Static permittivity, with the ions free and the cell held: 7.85. The ions' part comes from the vibration at 284 cm⁻¹, whose kinetic energy is 63% S and 37% Mn.", "Optical vibrations at Γ, without the longitudinal shift, in cm⁻¹: 284* (×3). Those marked * are infrared-active. With the field that a long polar wave brings, the highest frequency in any direction is 343 cm⁻¹."]}, "run_times": {"this_calculation": ["Our DFT code, PBEsol+U single point, 2 runs (8 atoms, spin-polarised): 10 s (75 k-points) and 43 s (245 k-points) on 4 vCPUs (Intel Xeon).", "Our DFT code, PBEsol+U relaxation (8 atoms, 75 k-points, spin-polarised, 5 steps): 46 s on 4 vCPUs (Intel Xeon).", "Our DFT code, PBEsol+U single point with band energies, 2 runs (8 atoms, 245 k-points, spin-polarised): 26 s (bands at 3 k-points) and 42 s (bands at 38 k-points) on 4 vCPUs (Intel Xeon).", "Our DFT code, PBEsol+U DFPT Γ-point phonons, permittivity and Born charges with their ground state (8 atoms, 75 k-points, 144-point k-mesh for the field's response in a reduced basis, spin-polarised): 2.8 min on 16 vCPUs (Intel Xeon).", "Together these used 56 vCPU-minutes."]}}